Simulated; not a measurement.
{"series": "Ions by the loss of NEtMe from Se(NEtMe)X, in the gas", "what_changes": "the ligand X", "about": "These values are gathered from the members' own records, and the series may have further members that aren't given here. A pair of members is compared in the methods that have both. The methods disagree on it if two put it in opposite orders, each by more than any stated margin, and it's otherwise too close to tell if one is within that margin. Signs are counted likewise. A percentage is null where the mean size is within the margin. Agreement between methods doesn't show that they're right.", "quantities": [{"quantity": "the threshold at 0 K of dissociative attachment, with the electron on what is lost, in eV", "methods_and_checks": ["A threshold is the least energy that an electron has to bring for the parts at rest, with no barrier or resonance calculated, and a negative one means that the step gives out energy. Single points in PySCF, in a triple-zeta basis with diffuse functions (quadruple zeta for CCSD(T)), on ωB97X-D3(BJ) structures, with a shared spin–orbit shift and, unless the value is vertical, zero-point energy. A member may never have been made. Each ion has the lowest form that any start reached. Other isomers weren't searched for, and may lie lower. Thresholds of attachment aren't checked against measurements."], "members": [{"member": "e⁻ + SeH(NEtMe) → SeH + NEtMe⁻ (X = H)", "ωB97M-V": 1.38, "PBE0-D3(BJ)": 1.44, "r²SCAN-D4": 1.3, "B2GP-PLYP-D3(BJ)": 1.41, "CCSD(T)": 1.41}, {"member": "e⁻ + SeCl(NEtMe) → SeCl + NEtMe⁻ (X = Cl)", "ωB97M-V": 1.7, "PBE0-D3(BJ)": 1.77, "r²SCAN-D4": 1.67, "B2GP-PLYP-D3(BJ)": 1.78, "CCSD(T)": 1.76}, {"member": "e⁻ + Se(NH2)(NEtMe) → Se(NH2) + NEtMe⁻ (X = NH2, amido)", "ωB97M-V": 1.32, "PBE0-D3(BJ)": 1.34, "r²SCAN-D4": 1.2, "B2GP-PLYP-D3(BJ)": 1.35, "CCSD(T)": 1.4}, {"member": "e⁻ + Se(NHMe)(NEtMe) → Se(NHMe) + NEtMe⁻ (X = NHMe, methylamido)", "ωB97M-V": 1.25, "PBE0-D3(BJ)": 1.25, "r²SCAN-D4": 1.09, "B2GP-PLYP-D3(BJ)": 1.26, "CCSD(T)": 1.32}, {"member": "e⁻ + Se(NEtMe)2 → Se(NEtMe) + NEtMe⁻ (X = NEtMe, ethylmethylamido)", "ωB97M-V": 1.18, "PBE0-D3(BJ)": 1.17, "r²SCAN-D4": 0.99, "B2GP-PLYP-D3(BJ)": 1.17, "CCSD(T)": 1.24}, {"member": "e⁻ + Se(NEtMe)(OH) → Se(OH) + NEtMe⁻ (X = OH, hydroxo)", "ωB97M-V": 1.62, "PBE0-D3(BJ)": 1.67, "r²SCAN-D4": 1.55, "B2GP-PLYP-D3(BJ)": 1.66, "CCSD(T)": 1.68}], "agreement": {"margin": 0.05, "all methods": {"on_each_member's_sign": {"agree": 6, "disagree": 0}, "on_each_pair's_order": {"agree": 14, "disagree": 0, "too_close_to_tell": 1}}, "PBE0-D3(BJ) against ωB97M-V": {"on_each_member's_sign": {"agree": 6, "disagree": 0}, "on_each_pair's_order": {"agree": 15, "disagree": 0}, "mean_difference": 0.0317, "mean_absolute_difference_as_percent_of_the_mean_size": 2.5, "mean_absolute_difference_in_changes_between_members_as_percent_of_their_mean_size": 16.2}, "r²SCAN-D4 against ωB97M-V": {"on_each_member's_sign": {"agree": 6, "disagree": 0}, "on_each_pair's_order": {"agree": 15, "disagree": 0}, "mean_difference": -0.108, "mean_absolute_difference_as_percent_of_the_mean_size": 7.7, "mean_absolute_difference_in_changes_between_members_as_percent_of_their_mean_size": 29.4}, "B2GP-PLYP-D3(BJ) against ωB97M-V": {"on_each_member's_sign": {"agree": 6, "disagree": 0}, "on_each_pair's_order": {"agree": 15, "disagree": 0}, "mean_difference": 0.03, "mean_absolute_difference_as_percent_of_the_mean_size": 2.4, "mean_absolute_difference_in_changes_between_members_as_percent_of_their_mean_size": 14.3}, "CCSD(T) against ωB97M-V": {"on_each_member's_sign": {"agree": 6, "disagree": 0}, "on_each_pair's_order": {"agree": 14, "disagree": 0, "too_close_to_tell": 1}, "mean_difference": 0.06, "mean_absolute_difference_as_percent_of_the_mean_size": 4.3, "mean_absolute_difference_in_changes_between_members_as_percent_of_their_mean_size": 7.4}}}, {"quantity": "the threshold at 0 K of dissociative ionisation, in eV", "methods_and_checks": ["A threshold is the least energy that an electron has to bring for the parts at rest, with no barrier or resonance calculated, and a negative one means that the step gives out energy. Single points in PySCF, in a triple-zeta basis with diffuse functions (quadruple zeta for CCSD(T)), on ωB97X-D3(BJ) structures, with a shared spin–orbit shift and, unless the value is vertical, zero-point energy. A member may never have been made. Each ion has the lowest form that any start reached. Other isomers weren't searched for, and may lie lower. The check that follows covers only the members that are marked as within it. On 16 measured thresholds of dissociative ionisation (of halomethanes, three hydrides and three carbonyls), ωB97M-V is off by a mean of 0.25 eV (2.1%), which passes the limit of 3% that was set beforehand, as do its trends."], "members": [{"member": "e⁻ + SeH(NEtMe) → SeH⁺ + NEtMe + 2 e⁻ (X = H)", "ωB97M-V": 11.73, "PBE0-D3(BJ)": 11.71, "r²SCAN-D4": 11.62, "B2GP-PLYP-D3(BJ)": 11.7, "CCSD(T)": 11.79}, {"member": "e⁻ + SeCl(NEtMe) → SeCl⁺ + NEtMe + 2 e⁻ (X = Cl)", "ωB97M-V": 11.6, "PBE0-D3(BJ)": 11.54, "r²SCAN-D4": 11.41, "B2GP-PLYP-D3(BJ)": 11.62, "CCSD(T)": 11.72}, {"member": "e⁻ + Se(NH2)(NEtMe) → Se(NH2)⁺ + NEtMe + 2 e⁻ (X = NH2, amido)", "note": "In ωB97M-V, Se(NH2)⁺ is a mixture of spins (⟨S²⟩ is 0.27, against 0.00 for a pure singlet), and no energy is corrected for that.", "ωB97M-V": 10.42, "PBE0-D3(BJ)": 10.42, "r²SCAN-D4": 10.3, "B2GP-PLYP-D3(BJ)": 10.47, "CCSD(T)": 10.5}, {"member": "e⁻ + Se(NHMe)(NEtMe) → Se(NHMe)⁺ + NEtMe + 2 e⁻ (X = NHMe, methylamido)", "ωB97M-V": 9.91, "PBE0-D3(BJ)": 9.91, "r²SCAN-D4": 9.73, "B2GP-PLYP-D3(BJ)": 9.85, "CCSD(T)": 9.9}, {"member": "e⁻ + Se(NEtMe)2 → Se(NEtMe)⁺ + NEtMe + 2 e⁻ (X = NEtMe, ethylmethylamido)", "ωB97M-V": 9.36, "PBE0-D3(BJ)": 9.3, "r²SCAN-D4": 9.1, "B2GP-PLYP-D3(BJ)": 9.26, "CCSD(T)": 9.34}, {"member": "e⁻ + Se(NEtMe)(OH) → Se(OH)⁺ + NEtMe + 2 e⁻ (X = OH, hydroxo)", "ωB97M-V": 11.32, "PBE0-D3(BJ)": 11.26, "r²SCAN-D4": 11.13, "B2GP-PLYP-D3(BJ)": 11.31, "CCSD(T)": 11.45}], "agreement": {"margin": 0.05, "all methods": {"on_each_member's_sign": {"agree": 6, "disagree": 0}, "on_each_pair's_order": {"agree": 15, "disagree": 0}}, "PBE0-D3(BJ) against ωB97M-V": {"on_each_member's_sign": {"agree": 6, "disagree": 0}, "on_each_pair's_order": {"agree": 15, "disagree": 0}, "mean_difference": -0.0333, "mean_absolute_difference_as_percent_of_the_mean_size": 0.3, "mean_absolute_difference_in_changes_between_members_as_percent_of_their_mean_size": 2.9}, "r²SCAN-D4 against ωB97M-V": {"on_each_member's_sign": {"agree": 6, "disagree": 0}, "on_each_pair's_order": {"agree": 15, "disagree": 0}, "mean_difference": -0.175, "mean_absolute_difference_as_percent_of_the_mean_size": 1.6, "mean_absolute_difference_in_changes_between_members_as_percent_of_their_mean_size": 5.4}, "B2GP-PLYP-D3(BJ) against ωB97M-V": {"on_each_member's_sign": {"agree": 6, "disagree": 0}, "on_each_pair's_order": {"agree": 15, "disagree": 0}, "mean_difference": -0.0217, "mean_absolute_difference_as_percent_of_the_mean_size": 0.4, "mean_absolute_difference_in_changes_between_members_as_percent_of_their_mean_size": 5.7}, "CCSD(T) against ωB97M-V": {"on_each_member's_sign": {"agree": 6, "disagree": 0}, "on_each_pair's_order": {"agree": 15, "disagree": 0}, "mean_difference": 0.06, "mean_absolute_difference_as_percent_of_the_mean_size": 0.7, "mean_absolute_difference_in_changes_between_members_as_percent_of_their_mean_size": 6.5}}}, {"quantity": "the threshold at 0 K of dissociative attachment, with the electron on what remains, in eV", "methods_and_checks": ["A threshold is the least energy that an electron has to bring for the parts at rest, with no barrier or resonance calculated, and a negative one means that the step gives out energy. Single points in PySCF, in a triple-zeta basis with diffuse functions (quadruple zeta for CCSD(T)), on ωB97X-D3(BJ) structures, with a shared spin–orbit shift and, unless the value is vertical, zero-point energy. A member may never have been made. Each ion has the lowest form that any start reached. Other isomers weren't searched for, and may lie lower. Thresholds of attachment aren't checked against measurements."], "members": [{"member": "e⁻ + SeH(NEtMe) → SeH⁻ + NEtMe (X = H)", "ωB97M-V": -0.12, "PBE0-D3(BJ)": -0.15, "r²SCAN-D4": -0.32, "B2GP-PLYP-D3(BJ)": -0.08, "CCSD(T)": -0.08}, {"member": "e⁻ + SeCl(NEtMe) → SeCl⁻ + NEtMe (X = Cl)", "ωB97M-V": -0.12, "PBE0-D3(BJ)": -0.08, "r²SCAN-D4": -0.16, "B2GP-PLYP-D3(BJ)": -0.03, "CCSD(T)": -0.05}, {"member": "e⁻ + Se(NH2)(NEtMe) → Se(NH2)⁻ + NEtMe (X = NH2, amido)", "ωB97M-V": 0.57, "PBE0-D3(BJ)": 0.57, "r²SCAN-D4": 0.43, "B2GP-PLYP-D3(BJ)": 0.62, "CCSD(T)": 0.61}, {"member": "e⁻ + Se(NHMe)(NEtMe) → Se(NHMe)⁻ + NEtMe (X = NHMe, methylamido)", "ωB97M-V": 0.48, "PBE0-D3(BJ)": 0.48, "r²SCAN-D4": 0.32, "B2GP-PLYP-D3(BJ)": 0.53, "CCSD(T)": 0.52}, {"member": "e⁻ + Se(NEtMe)2 → Se(NEtMe)⁻ + NEtMe (X = NEtMe, ethylmethylamido)", "ωB97M-V": 0.3, "PBE0-D3(BJ)": 0.31, "r²SCAN-D4": 0.12, "B2GP-PLYP-D3(BJ)": 0.34, "CCSD(T)": 0.33}, {"member": "e⁻ + Se(NEtMe)(OH) → Se(OH)⁻ + NEtMe (X = OH, hydroxo)", "ωB97M-V": 0.48, "PBE0-D3(BJ)": 0.49, "r²SCAN-D4": 0.38, "B2GP-PLYP-D3(BJ)": 0.53, "CCSD(T)": 0.54}], "agreement": {"margin": 0.05, "all methods": {"on_each_member's_sign": {"agree": 5, "disagree": 0, "too_close_to_tell": 1}, "on_each_pair's_order": {"agree": 12, "disagree": 0, "too_close_to_tell": 3}}, "PBE0-D3(BJ) against ωB97M-V": {"on_each_member's_sign": {"agree": 6, "disagree": 0}, "on_each_pair's_order": {"agree": 13, "disagree": 0, "too_close_to_tell": 2}, "mean_difference": 0.005, "mean_absolute_difference_as_percent_of_the_mean_size": 4.3, "mean_absolute_difference_in_changes_between_members_as_percent_of_their_mean_size": 7.2}, "r²SCAN-D4 against ωB97M-V": {"on_each_member's_sign": {"agree": 6, "disagree": 0}, "on_each_pair's_order": {"agree": 12, "disagree": 0, "too_close_to_tell": 3}, "mean_difference": -0.137, "mean_absolute_difference_as_percent_of_the_mean_size": 39.6, "mean_absolute_difference_in_changes_between_members_as_percent_of_their_mean_size": 19.5}, "B2GP-PLYP-D3(BJ) against ωB97M-V": {"on_each_member's_sign": {"agree": 5, "disagree": 0, "too_close_to_tell": 1}, "on_each_pair's_order": {"agree": 13, "disagree": 0, "too_close_to_tell": 2}, "mean_difference": 0.0533, "mean_absolute_difference_as_percent_of_the_mean_size": 15.5, "mean_absolute_difference_in_changes_between_members_as_percent_of_their_mean_size": 5.2}, "CCSD(T) against ωB97M-V": {"on_each_member's_sign": {"agree": 5, "disagree": 0, "too_close_to_tell": 1}, "on_each_pair's_order": {"agree": 13, "disagree": 0, "too_close_to_tell": 2}, "mean_difference": 0.0467, "mean_absolute_difference_as_percent_of_the_mean_size": 13.5, "mean_absolute_difference_in_changes_between_members_as_percent_of_their_mean_size": 4.8}}}]}